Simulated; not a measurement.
{"formula": "Li2S2", "space_group": "P4_2/mnm", "property": "electric field gradients and quadrupole couplings", "method": {"name": "r²SCAN", "program": "dft", "known_error": "In our tests on 74 crystals, 83 quadrupole couplings of various elements lay typically 10% from the measured ones, and within 25% four times in five, though small ones can be far off."}, "notes": ["The gradients are for atoms at rest. Vzz is the tensor's principal value of largest size. A coupling is the size of eQVzz/h, for the isotope's tabulated quadrupole moment Q (Stone, IAEA, INDC(NDS)-0833, 2021).", "The remaining notes are on the crystal's structure and ground state.", "The gap in r²SCAN is typically 20 to 30% too narrow, by our tests."], "structure": {"cell": {"a": 5.055, "c": 6.059}, "sites": [["Li", "4d", 0, 0.5, 0.25], ["S", "4f", 0.1477, 0.1477, 0]], "relaxed_in": "r²SCAN", "starting_structure": "a calculated one from the Open Quantum Materials Database"}, "values": {"sites": {"Li": {"Vzz_1e21_V_per_m2": -0.019, "asymmetry": 0.0, "Vzz_axis": "along c", "isotope": "7Li", "quadrupole_coupling_size_MHz": 0.019, "highest_NQR_line_MHz": 0.009}, "S": {"Vzz_1e21_V_per_m2": 28.3, "asymmetry": 0.02, "isotope": "33S", "quadrupole_coupling_size_MHz": 47.5, "highest_NQR_line_MHz": 23.8}}}, "ground_state": {"method": "r²SCAN", "program": "dft", "energy_above_hull_meV_per_atom": 50, "magnetic_order": "none"}, "run_times": {"this_property": ["r²SCAN single point with electric field gradients (8 atoms, 256 k-points): 6 s on 4 vCPUs (Intel Xeon)."]}}